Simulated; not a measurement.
{"formula": "SnGeS2", "space_group": "Pmm2", "property": "relaxed structure and formation energy", "method": {"name": "r²SCAN", "program": "dft", "known_error": "On compounds other than oxides and halides in our tests, it missed measured formation enthalpies by 0.06 eV per atom and volumes by 1.6% on average. Its competing phases and elements may have used any of our builds. Put on one zero, their energies agreed within 0.13 meV per atom in nine of ten, but about one magnetic run in fifty ended in another state."}, "notes": ["DFT took every step of the relaxation. No distortion of lower symmetry was looked for, except any that an order of spins or orbitals brings, so the crystal may be unstable against one.", "The values with spin–orbit coupling rest on a further run, with no atom moved. All the others leave it out.", "The hull is built from a list of measured and predicted phases of these elements, in the same method. Most of those were relaxed by a learned potential and then loosely by DFT, which in a few left the potential's cell as it was.", "The states at the Fermi level are averaged over about 0.1 eV.", "A label such as S1 counts that element's sites, in the structure's order.", "The formation energy is relative to grey Sn, diamond Ge and orthorhombic S₈."], "values": {"formation_energy_eV_per_atom": -0.259, "energy_above_hull_meV_per_atom": 141, "cohesive_energy_eV_per_atom": 3.52, "band_gap_eV": 0.0, "states_at_fermi_level_per_eV_per_atom": 0.02, "unenhanced_sommerfeld_coefficient_mJ_per_K2_per_mol_of_atoms": 0.05, "density_g_per_cm3": 4.56, "volume_Å3_per_atom": 23.25, "magnetic_order": "none", "formation_energy_with_spin_orbit_eV_per_atom": -0.253, "band_gap_with_spin_orbit_eV": 0.0, "states_at_fermi_level_with_spin_orbit_per_eV_per_atom": 0.02, "dimensions_of_bonding": 3, "is_polar": true, "nearest_neighbours_Å": {"Ge–S": 2.48, "Sn–S": 2.7}, "neighbours": {"Sn": "6 S (2 at 2.70, 2 at 2.87 and 2 at 3.05 Å) [SnS₆ octahedron, uneven bonds, angles 78 to 97°]", "Ge": "4 S (2 at 2.48 and 2 at 2.85 Å, the nearest two 101° apart) [GeS₄, with angles of 94, 101 and 168°; 2 more S at 3.32 Å]", "S1": "2 Ge at 2.48 Å (101° apart) and 2 Sn at 2.87 Å", "S2": "4 Sn (2 at 2.70 and 2 at 3.05 Å) and 2 Ge at 2.85 Å"}, "shortest_distances_of_other_pairs_Å": {"Sn–Sn": 3.83, "Ge–Ge": 3.83}, "lowest_mixture_of_other_formulas": [{"formula": "SnGeS3", "space_group": "P2_1/c", "share_of_atoms": 0.625, "formation_energy_eV_per_atom": -0.446, "structure_is_from": "the Materials Project"}, {"formula": "SnS", "space_group": "Pnma", "share_of_atoms": 0.25, "formation_energy_eV_per_atom": -0.488, "structure_is_from": "the Materials Project"}, {"formula": "Ge", "share_of_atoms": 0.125}], "energy_above_that_mixture_meV_per_atom": 141, "lower_form_from_a_second_start": {"space_group": "Pmm2", "cell": {"a": 3.63, "b": 5.632, "c": 5.217}, "sites": [["Sn", "1a", 0, 0, 0], ["Ge", "1d", 0.5, 0.5, 0.4032], ["S", "1b", 0, 0.5, 0.0989], ["S", "1c", 0.5, 0, 0.3491]]}}, "structure": {"cell": {"a": 3.832, "b": 5.663, "c": 4.286}, "sites": [["Sn", "1a", 0, 0, 0], ["Ge", "1d", 0.5, 0.5, 0.4846], ["S", "1b", 0, 0.5, 0.116], ["S", "1c", 0.5, 0, 0.5549]], "relaxed_in": "r²SCAN", "before_relaxation": {"source": "a calculated one from the Alexandria database", "space_group": "Pmm2", "cell": {"a": 3.926, "b": 5.678, "c": 4.193}, "sites": [["Sn", "1a", 0, 0, 0], ["Ge", "1d", 0.5, 0.5, 0.4674], ["S", "1b", 0, 0.5, 0.0867], ["S", "1c", 0.5, 0, 0.5237]]}}, "notes_on_the_results": {"notes": ["Through its 6 S, Sn shares edges with 4 Sn and 4 Ge, and corners with 6 Sn (Sn–S–Sn 160 to 174°) and 4 Ge. Through its 4 S, Ge shares edges with 4 Sn, and corners with 4 Sn and 4 Ge (Ge–S–Ge 101 to 168°).", "Started from a learned potential's guess instead, DFT relaxes the crystal into another form, with space group Pmm2 and 26.66 Å³ per atom, which is 23 meV per atom lower.", "Neighbours in that form: Sn has 4 S (2 at 2.57 and 2 at 2.86 Å) [SnS₄, all to one side, with angles of 83, 90 and 159°]. Ge has 4 S (2 at 2.41 and 2 at 2.83 Å, the nearest two 98° apart) [GeS₄, all to one side, with angles of 86, 98 and 169°]. S1 has 2 Ge at 2.41 Å (98° apart) and 2 Sn at 2.86 Å. S2 has 2 Sn at 2.57 Å (90° apart) and 2 Ge at 2.83 Å. The shortest Sn–Sn distance is 3.63 Å, Ge–Ge 3.63 Å and Sn–Ge 3.96 Å.", "In that form the strongest bonds, judged by their lengths, form layers, and the shortest contact between those is Sn–S at 3.85 Å.", "The other values and the later notes are of the crystal, and not of that form.", "Another structure of this formula, one from OQMD in space group Pmc2_1, lies 105 meV per atom below the crystal. That structure has a formation energy of −0.364 eV per atom and 23.7 Å³ per atom, and is listed with 8 atoms in its primitive cell. On its own mesh of k-points, that structure's gap is 1.4 eV in r²SCAN.", "No moments survive from a start with parallel spins.", "It has no gap, as the valence and conduction bands overlap, by at least 0.23 eV.", "With spin–orbit coupling it has no gap, as the valence and conduction bands overlap by at least 0.21 eV. Without it there is none, as they overlap by at least 0.23 eV. The two overlaps come from different k-points, so a change in them needn't all be the coupling's."]}, "run_times": {"relaxation_and_ground_state": ["The learned potential PET-MAD, first guess at the structure, which DFT may not use (4 atoms): 19 s on 4 vCPUs (Intel Xeon).", "r²SCAN single point, 2 runs (4 atoms, spin-polarised): 9 s (90 k-points) and 9 s (96 k-points) on 4 vCPUs (Intel Xeon).", "r²SCAN relaxation, 7 runs (4 atoms): from 13 s (160 k-points, 7 steps) to 35 s (420 k-points, 8 steps) on 4 vCPUs (Intel Xeon), summing to 2.5 min.", "r²SCAN relaxation (4 atoms, 2,288 k-points, 8 steps): 35 s on 16 vCPUs (Intel Xeon).", "r²SCAN single point with band energies, 3 runs (4 atoms, 480 k-points): from 14 s (bands at 34 k-points) to 22 s (bands at 374 k-points) on 4 vCPUs (Intel Xeon), summing to 51 s.", "r²SCAN single point with band energies (4 atoms, 480 k-points, bands at 1,222 k-points): 14 s on 16 vCPUs (Intel Xeon).", "r²SCAN single point with density of states (4 atoms, 1,920 k-points): 20 s on 16 vCPUs (Intel Xeon).", "r²SCAN+SOC single point with density of states (4 atoms, 1,920 k-points): 33 s on 16 vCPUs (Intel Xeon).", "r²SCAN+SOC single point with band energies (4 atoms, 1,920 k-points, bands at 14 k-points): 27 s on 16 vCPUs (Intel Xeon).", "Together these used 50 vCPU-minutes."]}}